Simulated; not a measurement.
{"formula": "NaVOF4·H2O", "space_group": "Pna2_1", "property": "electric field gradients and quadrupole couplings", "method": {"name": "r²SCAN", "program": "dft", "known_error": "In our tests on 74 crystals, 83 quadrupole couplings of various elements lay typically 10% from the measured ones, and within 25% four times in five, though small ones can be far off."}, "notes": ["The gradients are for atoms at rest. Vzz is the tensor's principal value of largest size. A coupling is the size of eQVzz/h, for the isotope's tabulated quadrupole moment Q (Stone, IAEA, INDC(NDS)-0833, 2021). A site's number counts its element's sites in the structure's order.", "Our tests had no ²H. Where water or a CH₃, NH₃ or NH₄ group turns, a measured coupling is an average, and can be far smaller.", "The remaining notes are on the crystal's structure and ground state.", "In a chromate or an alkali metal's vanadate, the gap in r²SCAN can be too wide, as four were by 15 to 23% in our tests."], "caution": "The crystal's structure or ground state is in some doubt; see the notes after the results.", "values": {"sites": {"Na": {"Vzz_1e21_V_per_m2": 0.184, "asymmetry": 0.56, "Vzz_axis": "at 63° to its shortest bond (to F)", "isotope": "23Na", "quadrupole_coupling_size_MHz": 0.463, "highest_NQR_line_MHz": 0.243}, "V": {"Vzz_1e21_V_per_m2": -1.8, "asymmetry": 0.23, "isotope": "51V", "quadrupole_coupling_size_MHz": 2.27, "highest_NQR_line_MHz": 0.483}, "O1": {"Vzz_1e21_V_per_m2": -1.88, "asymmetry": 0.07, "isotope": "17O", "quadrupole_coupling_size_MHz": 1.16, "highest_NQR_line_MHz": 0.348}, "O2": {"Vzz_1e21_V_per_m2": -14.7, "asymmetry": 0.78, "isotope": "17O", "quadrupole_coupling_size_MHz": 9.11, "highest_NQR_line_MHz": 2.5}, "H1": {"Vzz_1e21_V_per_m2": 4.09, "asymmetry": 0.1, "isotope": "2H", "quadrupole_coupling_size_MHz": 0.283, "highest_NQR_line_MHz": 0.219}, "H2": {"Vzz_1e21_V_per_m2": 3.97, "asymmetry": 0.12, "isotope": "2H", "quadrupole_coupling_size_MHz": 0.274, "highest_NQR_line_MHz": 0.214}, "F1": {"Vzz_1e21_V_per_m2": 8.38, "asymmetry": 0.27}, "F2": {"Vzz_1e21_V_per_m2": 8.5, "asymmetry": 0.04}, "F3": {"Vzz_1e21_V_per_m2": 8.34, "asymmetry": 0.4}, "F4": {"Vzz_1e21_V_per_m2": 8.55, "asymmetry": 0.34}}}, "structure": {"cell": {"a": 9.811, "b": 9.533, "c": 4.893}, "sites": [["Na", "4a", 0.1246, 0.0956, 0], ["V", "4a", 0.111, 0.7278, 0.0337], ["O", "4a", 0.0156, 0.6156, 0.1709], ["O", "4a", 0.251, 0.9034, 0.8175], ["H", "4a", 0.1559, 0.403, 0.3828], ["H", "4a", 0.2561, 0.8879, 0.6218], ["F", "4a", -0.0196, 0.2421, 0.2185], ["F", "4a", 0.0317, 0.8917, 0.1588], ["F", "4a", 0.2294, 0.6145, 0.8577], ["F", "4a", 0.2596, 0.2577, 0.7954]], "relaxed_in": "r²SCAN", "starting_structure": "a measured one from the Crystallography Open Database"}, "ground_state": {"method": "r²SCAN", "program": "dft", "energy_above_hull_meV_per_atom": 0, "magnetic_order": "none"}, "notes_on_the_results": {"notes": ["The remaining notes are on the crystal's structure and ground state.", "The crystal's relaxation moved far from the starting structure."]}, "run_times": {"this_property": ["r²SCAN single point with electric field gradients (40 atoms, 90 k-points): 25 s on 16 vCPUs (AMD EPYC)."]}}